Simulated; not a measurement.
{"material": "amorphous Hf₀.₆Ga₀.₄O₁.₁N₀.₄₇ on InAs", "family": "amorphous insulators on silicon, germanium and other cubic channels", "design": {"channel": "InAs", "host": "Hf", "guest": "Ga", "share": 0.4, "nitrogen": 0.3}, "what": "one periodic stack of amorphous Hf₀.₆Ga₀.₄O₁.₁N₀.₄₇ and InAs(001), with two interfaces", "formula": "Ga26Hf39In48As40N34O78", "method": "A stack is periodic, with two abrupt interfaces on InAs(001), and has no native oxide, interlayer, hydrogen or fixed charge. Both of the channel's faces end in In. The insulator has just enough extra anions to take the electrons of the faces' cut bonds. The insulator was melted and quenched between the faces by the learned potential PET-MAD, with every mass set to 25 u, under restraints that keep the channel whole, its back bonds free of anions, the anions apart and the film unpolarised. Then r²SCAN relaxed it for up to about eight steps at one k-point, with the channel's inner planes held, and lined up the two sides by the potentials at their atoms. The insulator's edges are medians over 6 cells of the glass alone, which PET-MAD quenched and r²SCAN relaxed. They are from PBE0 with 1/ε∞ of exact exchange, in one snapshot of PET-MAD's zero-point and 300 K vibrations. The channel's edges are HSE06's at r²SCAN's lattice, with the valence edge raised as spin–orbit coupling raises r²SCAN's. The code is our DFT code, but for the channel's lattice and spin–orbit shift and the glass's ε∞, which are VASP's.", "check_against_measurements": {"summary": "This method failed its check, against internal photoemission from one group on 12 channels and photoemission from seven groups on silicon. Between channels, a change in the insulator's conduction edge over the channel's valence edge was 0.68 eV off (root mean square), where 0.5 was allowed and predicting no change gives 0.70. A change of insulator was 0.69 eV off for electrons, against 0.64, and 0.87 for holes, against 0.92. Without silica, both were about twice as far off as predicting no change. Against internal photoemission, the conduction edges of insulators other than silica lay 0.5 eV too low on silicon, on average, and 0.5 eV too high on germanium. Barriers for holes were 0.7 eV too high on average, and Al₂O₃'s and HfO₂'s on silicon 0.9 to 2.3 eV too high. Nine of the alloy channels weren't compared, SiGe among them. The channel's gap, which the barrier for electrons subtracts, is unchecked, as are the density, the permittivity and the bonds.", "properties": {}}, "caveats": ["The potential feels no long-range field, and it sets where the ions near the interface end up, and so the interface's dipole. Melting eight pairs again in r²SCAN moved their mean barriers by up to 0.7 eV, and the standard errors leave that out.", "A stack has a gap if r²SCAN gives it over 0.3 eV at its one k-point. The others are averaged in, and the mean is unsound if they are the majority.", "By our own rule, a cell is partly crystallised if its cations' strongest Bragg peak is over half a perfect crystal's. Glassy ones have 0.15 to 0.4 of it, and some lie between.", "The hybrid's gaps of these glasses can miss those of real films by about 2 eV either way. Silica's is 9.9 eV against a measured 8.9 (Afanas'ev and Stesmans, 2000)."], "this_stack": {"electron_barrier_ev": 2.252, "hole_barrier_ev": 1.827, "r2scan_gap_at_one_k_point_ev": 1.248}, "mean_of_all_stacks": {"electron_barrier_ev": 2.552, "hole_barrier_ev": 1.527, "percent_with_a_gap": 90.0}, "partly_crystallised": false, "strongest_bragg_peak_of_the_cations": 0.204, "mean_atom_of_the_channel_faces": {"bonds_to_insulator_anions": 2.375, "bonds_to_insulator_cations": 0.438, "bonds_along_the_face": 0.0, "share_with_under_four_bonds": 0.0}, "largest_force_left_ev_angstrom": 0.086, "quench_ps": 13.8, "structure_from_learned_potential": {"lattice_angstrom": [[12.219, 0.0, 0.0], [0.0, 12.219, 0.0], [0.0, 0.0, 32.957]], "sites_fractional": [["In", 0.0014, 0.0311, 0.454], ["In", 0.2496, 0.2331, 0.4677], ["In", 0.0268, 0.5034, 0.4586], ["In", 0.2799, 0.8405, 0.4576], ["In", 0.5295, 0.0095, 0.4631], ["In", 0.7217, 0.2728, 0.4665], ["In", 0.485, 0.518, 0.459], ["In", 0.7406, 0.7219, 0.485], ["As", 0.1482, 0.3731, 0.4157], ["As", 0.3878, 0.1296, 0.4191], ["As", 0.1238, 0.8997, 0.4098], ["As", 0.3622, 0.6544, 0.4184], ["As", 0.6135, 0.3919, 0.4152], ["As", 0.8588, 0.1507, 0.4154], ["As", 0.6495, 0.8661, 0.4239], ["As", 0.872, 0.6228, 0.4236], ["In", 0.0054, 0.2566, 0.3706], ["In", 0.2628, 0.0142, 0.3678], ["In", 0.9973, 0.7475, 0.3725], ["In", 0.2586, 0.5115, 0.3701], ["In", 0.5009, 0.2542, 0.3697], ["In", 0.753, 0.0008, 0.372], ["In", 0.5098, 0.7586, 0.3732], ["In", 0.756, 0.5066, 0.3708], ["As", 0.125, 0.125, 0.3244], ["As", 0.375, 0.375, 0.3244], ["As", 0.125, 0.625, 0.3244], ["As", 0.375, 0.875, 0.3244], ["As", 0.625, 0.125, 0.3244], ["As", 0.875, 0.375, 0.3244], ["As", 0.625, 0.625, 0.3244], ["As", 0.875, 0.875, 0.3244], ["In", 0.0, 0.0, 0.2781], ["In", 0.25, 0.25, 0.2781], ["In", 0.0, 0.5, 0.2781], ["In", 0.25, 0.75, 0.2781], ["In", 0.5, 0.0, 0.2781], ["In", 0.75, 0.25, 0.2781], ["In", 0.5, 0.5, 0.2781], ["In", 0.75, 0.75, 0.2781], ["As", 0.125, 0.375, 0.2317], ["As", 0.375, 0.125, 0.2317], ["As", 0.125, 0.875, 0.2317], ["As", 0.375, 0.625, 0.2317], ["As", 0.625, 0.375, 0.2317], ["As", 0.875, 0.125, 0.2317], ["As", 0.625, 0.875, 0.2317], ["As", 0.875, 0.625, 0.2317], ["In", 0.0, 0.25, 0.1854], ["In", 0.25, 0.0, 0.1854], ["In", 0.0, 0.75, 0.1854], ["In", 0.25, 0.5, 0.1854], ["In", 0.5, 0.25, 0.1854], ["In", 0.75, 0.0, 0.1854], ["In", 0.5, 0.75, 0.1854], ["In", 0.75, 0.5, 0.1854], ["As", 0.125, 0.125, 0.139], ["As", 0.375, 0.375, 0.139], ["As", 0.125, 0.625, 0.139], ["As", 0.375, 0.875, 0.139], ["As", 0.625, 0.125, 0.139], ["As", 0.875, 0.375, 0.139], ["As", 0.625, 0.625, 0.139], ["As", 0.875, 0.875, 0.139], ["In", 0.0008, 0.0007, 0.0934], ["In", 0.2463, 0.256, 0.0919], ["In", 0.9975, 0.506, 0.0912], ["In", 0.2449, 0.7549, 0.0907], ["In", 0.4997, 0.9994, 0.0924], ["In", 0.7523, 0.2489, 0.0927], ["In", 0.4987, 0.5067, 0.0929], ["In", 0.7489, 0.7478, 0.0909], ["As", 0.1345, 0.396, 0.0443], ["As", 0.3705, 0.1231, 0.0483], ["As", 0.1096, 0.8756, 0.0424], ["As", 0.3826, 0.6378, 0.0439], ["As", 0.6257, 0.378, 0.0487], ["As", 0.8939, 0.1383, 0.0464], ["As", 0.6286, 0.8813, 0.0429], ["As", 0.8716, 0.6267, 0.0407], ["In", 0.0293, 0.2549, 0.9983], ["In", 0.2294, 0.0159, 0.0009], ["In", 0.9591, 0.7815, 0.9909], ["In", 0.2718, 0.51, 0.9948], ["In", 0.4941, 0.2572, 0.004], ["In", 0.7571, 0.0223, 0.004], ["In", 0.508, 0.7571, 0.9942], ["In", 0.7753, 0.4589, 0.9995], ["N", 0.3194, 0.9246, 0.8156], ["O", 0.0757, 0.5067, 0.7774], ["N", 0.6833, 0.7035, 0.8807], ["O", 0.9635, 0.887, 0.4884], ["Ga", 0.9838, 0.1448, 0.6101], ["O", 0.4738, 0.2335, 0.5666], ["N", 0.4818, 0.5282, 0.8835], ["O", 0.9894, 0.6265, 0.8364], ["O", 0.5397, 0.1784, 0.6544], ["Hf", 0.2694, 0.0376, 0.76], ["N", 0.0517, 0.2505, 0.5731], ["O", 0.0497, 0.0329, 0.8152], ["O", 0.76, 0.9651, 0.8544], ["Ga", 0.2582, 0.7861, 0.8286], ["O", 0.5918, 0.667, 0.9507], ["Hf", 0.0331, 0.7647, 0.5175], ["Hf", 0.0754, 0.4357, 0.5731], ["O", 0.9053, 0.8689, 0.7204], ["Ga", 0.3067, 0.0565, 0.8478], ["Hf", 0.6927, 0.4616, 0.683], ["Ga", 0.2143, 0.4441, 0.6481], ["Hf", 0.7475, 0.9369, 0.7287], ["O", 0.3709, 0.8151, 0.7135], ["Ga", 0.5305, 0.1974, 0.8483], ["Hf", 0.7678, 0.3237, 0.8324], ["Ga", 0.6399, 0.7404, 0.6532], ["Hf", 0.788, 0.6662, 0.5839], ["Hf", 0.5056, 0.957, 0.813], ["N", 0.1409, 0.7972, 0.8682], ["Hf", 0.4152, 0.2808, 0.6804], ["Hf", 0.5177, 0.7055, 0.8929], ["Ga", 0.2348, 0.7778, 0.7315], ["Hf", 0.2424, 0.2898, 0.8453], ["O", 0.872, 0.4481, 0.796], ["N", 0.8657, 0.4482, 0.6831], ["O", 0.0853, 0.7583, 0.9444], ["Hf", 0.6223, 0.2056, 0.5481], ["Hf", 0.3113, 0.5295, 0.8915], ["Hf", 0.5321, 0.6059, 0.5495], ["Hf", 0.1699, 0.25, 0.7141], ["Hf", 0.4604, 0.0853, 0.6108], ["Ga", 0.1112, 0.9064, 0.6093], ["O", 0.9082, 0.8268, 0.874], ["O", 0.655, 0.8995, 0.7825], ["Hf", 0.3799, 0.3771, 0.5564], ["Hf", 0.8537, 0.98, 0.909], ["Ga", 0.4502, 0.5597, 0.6442], ["O", 0.2922, 0.5766, 0.6426], ["O", 0.8898, 0.2226, 0.6458], ["O", 0.9951, 0.8868, 0.6473], ["O", 0.0959, 0.1656, 0.4794], ["O", 0.3384, 0.1976, 0.6291], ["O", 0.0003, 0.8418, 0.7958], ["N", 0.5055, 0.4446, 0.6773], ["N", 0.2064, 0.4807, 0.8422], ["O", 0.9187, 0.6713, 0.6349], ["Ga", 0.7608, 0.0724, 0.8142], ["O", 0.7249, 0.2809, 0.5915], ["Hf", 0.9383, 0.4687, 0.7407], ["Hf", 0.4394, 0.9967, 0.9225], ["Hf", 0.039, 0.6876, 0.7847], ["Hf", 0.4948, 0.9193, 0.7097], ["O", 0.7031, 0.6006, 0.6494], ["Ga", 0.9277, 0.5216, 0.6386], ["O", 0.5427, 0.8197, 0.844], ["N", 0.4292, 0.3098, 0.8313], ["Hf", 0.9806, 0.7539, 0.6842], ["O", 0.4878, 0.9109, 0.5834], ["Hf", 0.0099, 0.9805, 0.7587], ["Hf", 0.6154, 0.4223, 0.9045], ["N", 0.1587, 0.5929, 0.5662], ["N", 0.2852, 0.1552, 0.8026], ["O", 0.1084, 0.1071, 0.7419], ["O", 0.1169, 0.0569, 0.6054], ["O", 0.7664, 0.6873, 0.7966], ["O", 0.045, 0.4057, 0.5127], ["O", 0.339, 0.7026, 0.8697], ["Hf", 0.9991, 0.6965, 0.8967], ["Hf", 0.2199, 0.1809, 0.5866], ["Hf", 0.2576, 0.6321, 0.5183], ["N", 0.4941, 0.7084, 0.6375], ["Hf", 0.6362, 0.2056, 0.7383], ["O", 0.7408, 0.2615, 0.7771], ["Hf", 0.7277, 0.1675, 0.6392], ["O", 0.7899, 0.1147, 0.929], ["Hf", 0.3453, 0.8847, 0.5453], ["Ga", 0.4988, 0.4515, 0.8294], ["O", 0.6213, 0.0468, 0.7219], ["Ga", 0.3983, 0.8258, 0.6322], ["Hf", 0.2977, 0.2394, 0.9424], ["N", 0.6507, 0.2648, 0.8767], ["Hf", 0.2471, 0.51, 0.7853], ["O", 0.3198, 0.0456, 0.5723], ["O", 0.88, 0.6894, 0.9401], ["O", 0.4241, 0.5083, 0.7807], ["O", 0.8575, 0.1725, 0.8372], ["O", 0.5747, 0.3285, 0.949], ["Hf", 0.6311, 0.1612, 0.9343], ["N", 0.6546, 0.4554, 0.8312], ["O", 0.598, 0.9969, 0.9311], ["Ga", 0.9825, 0.3266, 0.6675], ["O", 0.026, 0.3387, 0.7246], ["O", 0.4644, 0.4916, 0.5907], ["Ga", 0.3807, 0.262, 0.778], ["O", 0.8394, 0.3206, 0.5133], ["O", 0.4382, 0.9652, 0.656], ["N", 0.4018, 0.9251, 0.4909], ["O", 0.2464, 0.3473, 0.7729], ["N", 0.0623, 0.4459, 0.6376], ["O", 0.1343, 0.7294, 0.6926], ["O", 0.635, 0.8296, 0.7008], ["N", 0.8665, 0.7152, 0.5326], ["Ga", 0.004, 0.1492, 0.8497], ["N", 0.2678, 0.6104, 0.9414], ["O", 0.6494, 0.1559, 0.9935], ["O", 0.103, 0.2228, 0.6603], ["N", 0.01, 0.0356, 0.8923], ["O", 0.6935, 0.5355, 0.5657], ["O", 0.8422, 0.0308, 0.7676], ["O", 0.346, 0.3544, 0.9823], ["Ga", 0.2256, 0.6731, 0.6075], ["N", 0.4635, 0.0563, 0.863], ["O", 0.1106, 0.6345, 0.4847], ["O", 0.315, 0.1579, 0.7166], ["O", 0.3948, 0.7094, 0.5479], ["O", 0.89, 0.3782, 0.8704], ["O", 0.6236, 0.1371, 0.4923], ["O", 0.0199, 0.8668, 0.5661], ["N", 0.7409, 0.824, 0.6177], ["Hf", 0.8771, 0.9578, 0.5418], ["O", 0.6257, 0.0837, 0.5935], ["N", 0.2336, 0.1518, 0.8846], ["O", 0.0126, 0.5229, 0.9008], ["N", 0.2134, 0.6922, 0.7805], ["Ga", 0.639, 0.8797, 0.5761], ["O", 0.9544, 0.6383, 0.7336], ["O", 0.914, 0.3659, 0.9704], ["O", 0.637, 0.7303, 0.5599], ["N", 0.1546, 0.1593, 0.9674], ["O", 0.7202, 0.9303, 0.533], ["O", 0.2405, 0.3788, 0.5919], ["O", 0.2757, 0.2553, 0.5308], ["O", 0.4334, 0.8141, 0.9331], ["N", 0.2752, 0.3667, 0.6889], ["Hf", 0.7213, 0.8021, 0.8353], ["Ga", 0.0367, 0.9069, 0.8519], ["N", 0.8665, 0.0481, 0.5953], ["N", 0.7512, 0.4928, 0.9337], ["O", 0.7782, 0.0219, 0.6736], ["N", 0.2112, 0.8012, 0.5179], ["O", 0.4374, 0.0007, 0.757], ["Ga", 0.1462, 0.0599, 0.9205], ["O", 0.9122, 0.0928, 0.512], ["O", 0.7016, 0.2779, 0.688], ["Ga", 0.8454, 0.9354, 0.6337], ["O", 0.6089, 0.1091, 0.8052], ["Ga", 0.7174, 0.5479, 0.7918], ["O", 0.0719, 0.2865, 0.8397], ["Ga", 0.8958, 0.4394, 0.9224], ["Hf", 0.9878, 0.2426, 0.517], ["Hf", 0.2434, 0.7787, 0.922], ["O", 0.5949, 0.6184, 0.4924], ["Ga", 0.7375, 0.6482, 0.9286], ["O", 0.8606, 0.914, 0.965], ["Ga", 0.764, 0.4027, 0.5559], ["N", 0.6645, 0.505, 0.74], ["N", 0.4916, 0.2913, 0.7401], ["Hf", 0.0198, 0.4578, 0.841], ["N", 0.2569, 0.9496, 0.9377], ["O", 0.1629, 0.9109, 0.7431], ["Ga", 0.5138, 0.4545, 0.737], ["N", 0.2505, 0.8243, 0.6104], ["N", 0.438, 0.1501, 0.9462], ["N", 0.385, 0.4971, 0.5129], ["O", 0.2864, 0.3634, 0.9012], ["O", 0.899, 0.4827, 0.5825], ["O", 0.6363, 0.3526, 0.522]]}, "structure_after_r2scan": {"lattice_angstrom": [[12.219, 0.0, 0.0], [0.0, 12.219, 0.0], [0.0, 0.0, 32.957]], "sites_fractional": [["In", 0.9958, 0.015, 0.4551], ["In", 0.2423, 0.2196, 0.467], ["In", 0.0196, 0.4847, 0.4603], ["In", 0.2773, 0.8205, 0.4582], ["In", 0.5255, 0.9923, 0.4636], ["In", 0.7137, 0.2557, 0.4688], ["In", 0.4828, 0.5043, 0.4594], ["In", 0.7386, 0.7035, 0.4863], ["As", 0.1443, 0.3628, 0.4156], ["As", 0.3865, 0.1198, 0.42], ["As", 0.1241, 0.8904, 0.4107], ["As", 0.3637, 0.6433, 0.4181], ["As", 0.6137, 0.3802, 0.4164], ["As", 0.8559, 0.1409, 0.417], ["As", 0.6508, 0.8548, 0.4242], ["As", 0.8703, 0.6133, 0.4246], ["In", 0.9989, 0.2496, 0.3713], ["In", 0.2591, 0.0096, 0.3686], ["In", 0.9945, 0.7431, 0.3734], ["In", 0.2538, 0.5056, 0.3707], ["In", 0.4965, 0.2482, 0.3703], ["In", 0.748, 0.9956, 0.3726], ["In", 0.5081, 0.7555, 0.3737], ["In", 0.7515, 0.5012, 0.3715], ["As", 0.125, 0.125, 0.3244], ["As", 0.375, 0.375, 0.3244], ["As", 0.125, 0.625, 0.3244], ["As", 0.375, 0.875, 0.3244], ["As", 0.625, 0.125, 0.3244], ["As", 0.875, 0.375, 0.3244], ["As", 0.625, 0.625, 0.3244], ["As", 0.875, 0.875, 0.3244], ["In", 0.0, 0.0, 0.2781], ["In", 0.25, 0.25, 0.2781], ["In", 0.0, 0.5, 0.2781], ["In", 0.25, 0.75, 0.2781], ["In", 0.5, 0.0, 0.2781], ["In", 0.75, 0.25, 0.2781], ["In", 0.5, 0.5, 0.2781], ["In", 0.75, 0.75, 0.2781], ["As", 0.125, 0.375, 0.2317], ["As", 0.375, 0.125, 0.2317], ["As", 0.125, 0.875, 0.2317], ["As", 0.375, 0.625, 0.2317], ["As", 0.625, 0.375, 0.2317], ["As", 0.875, 0.125, 0.2317], ["As", 0.625, 0.875, 0.2317], ["As", 0.875, 0.625, 0.2317], ["In", 0.0, 0.25, 0.1854], ["In", 0.25, 0.0, 0.1854], ["In", 0.0, 0.75, 0.1854], ["In", 0.25, 0.5, 0.1854], ["In", 0.5, 0.25, 0.1854], ["In", 0.75, 0.0, 0.1854], ["In", 0.5, 0.75, 0.1854], ["In", 0.75, 0.5, 0.1854], ["As", 0.125, 0.125, 0.139], ["As", 0.375, 0.375, 0.139], ["As", 0.125, 0.625, 0.139], ["As", 0.375, 0.875, 0.139], ["As", 0.625, 0.125, 0.139], ["As", 0.875, 0.375, 0.139], ["As", 0.625, 0.625, 0.139], ["As", 0.875, 0.875, 0.139], ["In", 0.0024, 0.9969, 0.0929], ["In", 0.2477, 0.2522, 0.0922], ["In", 0.9984, 0.5029, 0.0913], ["In", 0.2459, 0.752, 0.0909], ["In", 0.5036, 0.9949, 0.0919], ["In", 0.7524, 0.2465, 0.0925], ["In", 0.4994, 0.5059, 0.0927], ["In", 0.7489, 0.7462, 0.0905], ["As", 0.1297, 0.3849, 0.0451], ["As", 0.3652, 0.1123, 0.0497], ["As", 0.1031, 0.8607, 0.0435], ["As", 0.3782, 0.6301, 0.0437], ["As", 0.6192, 0.37, 0.0492], ["As", 0.886, 0.1271, 0.0463], ["As", 0.6277, 0.8739, 0.0413], ["As", 0.8649, 0.6136, 0.0415], ["In", 0.0237, 0.2395, 0.0003], ["In", 0.2232, 0.0013, 0.0033], ["In", 0.952, 0.7603, 0.9908], ["In", 0.2679, 0.4935, 0.9962], ["In", 0.4862, 0.246, 0.0054], ["In", 0.7544, 0.013, 0.9998], ["In", 0.5054, 0.7457, 0.9938], ["In", 0.7692, 0.4437, 1.0], ["N", 0.3083, 0.8991, 0.8168], ["O", 0.0634, 0.4808, 0.7789], ["N", 0.6708, 0.6786, 0.8808], ["O", 0.9632, 0.8674, 0.489], ["Ga", 0.9861, 0.1218, 0.6142], ["O", 0.4659, 0.2093, 0.5692], ["N", 0.4721, 0.5038, 0.8843], ["O", 0.982, 0.6031, 0.8382], ["O", 0.5308, 0.1517, 0.656], ["Hf", 0.2588, 0.0105, 0.7612], ["N", 0.0498, 0.2264, 0.5741], ["O", 0.0393, 0.0068, 0.817], ["O", 0.7485, 0.9332, 0.8547], ["Ga", 0.2485, 0.7593, 0.8296], ["O", 0.5848, 0.6481, 0.9519], ["Hf", 0.0315, 0.7443, 0.5174], ["Hf", 0.071, 0.411, 0.5743], ["O", 0.8983, 0.8419, 0.7211], ["Ga", 0.2959, 0.0321, 0.8488], ["Hf", 0.6824, 0.434, 0.6839], ["Ga", 0.2076, 0.4162, 0.6486], ["Hf", 0.7395, 0.9115, 0.728], ["O", 0.364, 0.7862, 0.7185], ["Ga", 0.5205, 0.1713, 0.8492], ["Hf", 0.7588, 0.2947, 0.8342], ["Ga", 0.6349, 0.7144, 0.654], ["Hf", 0.7852, 0.6434, 0.5849], ["Hf", 0.492, 0.9312, 0.8134], ["N", 0.1352, 0.7745, 0.8706], ["Hf", 0.402, 0.2495, 0.6818], ["Hf", 0.5059, 0.6809, 0.8939], ["Ga", 0.225, 0.7497, 0.7332], ["Hf", 0.2317, 0.2649, 0.8462], ["O", 0.8598, 0.422, 0.7976], ["N", 0.8566, 0.422, 0.6838], ["O", 0.0793, 0.7318, 0.9467], ["Hf", 0.6143, 0.1846, 0.5499], ["Hf", 0.3017, 0.5052, 0.8921], ["Hf", 0.5286, 0.5834, 0.5506], ["Hf", 0.1549, 0.2202, 0.7151], ["Hf", 0.455, 0.0578, 0.6125], ["Ga", 0.1103, 0.8822, 0.61], ["O", 0.9068, 0.8057, 0.8784], ["O", 0.6368, 0.8706, 0.7818], ["Hf", 0.3781, 0.3549, 0.5564], ["Hf", 0.8466, 0.9532, 0.9088], ["Ga", 0.4437, 0.5332, 0.6456], ["O", 0.2859, 0.5492, 0.6447], ["O", 0.8768, 0.2007, 0.6456], ["O", 0.9947, 0.8607, 0.6487], ["O", 0.0917, 0.1487, 0.4804], ["O", 0.3287, 0.1659, 0.6305], ["O", 0.9924, 0.8147, 0.798], ["N", 0.4953, 0.416, 0.6786], ["N", 0.1958, 0.4542, 0.8428], ["O", 0.9125, 0.645, 0.6353], ["Ga", 0.7495, 0.0445, 0.8154], ["O", 0.7124, 0.2602, 0.5941], ["Hf", 0.9263, 0.4437, 0.742], ["Hf", 0.4246, 0.9755, 0.9237], ["Hf", 0.0275, 0.6608, 0.7855], ["Hf", 0.4867, 0.8883, 0.712], ["O", 0.6957, 0.5744, 0.652], ["Ga", 0.92, 0.4948, 0.6392], ["O", 0.5275, 0.7915, 0.844], ["N", 0.4182, 0.2837, 0.8328], ["Hf", 0.974, 0.7278, 0.6844], ["O", 0.4836, 0.8849, 0.5861], ["Hf", 0.9992, 0.9515, 0.7604], ["Hf", 0.6059, 0.3988, 0.9043], ["N", 0.1573, 0.5676, 0.5676], ["N", 0.2747, 0.1287, 0.8039], ["O", 0.0971, 0.0791, 0.7442], ["O", 0.1189, 0.0323, 0.6053], ["O", 0.7541, 0.658, 0.7976], ["O", 0.0365, 0.3837, 0.5139], ["O", 0.3299, 0.6772, 0.8709], ["Hf", 0.9926, 0.6718, 0.8984], ["Hf", 0.2203, 0.1545, 0.5844], ["Hf", 0.2551, 0.6097, 0.5198], ["N", 0.4877, 0.6823, 0.6404], ["Hf", 0.6264, 0.1779, 0.74], ["O", 0.7328, 0.2297, 0.7795], ["Hf", 0.719, 0.1447, 0.641], ["O", 0.7716, 0.0787, 0.9348], ["Hf", 0.3433, 0.8611, 0.5455], ["Ga", 0.4873, 0.4252, 0.83], ["O", 0.6138, 0.021, 0.7227], ["Ga", 0.3963, 0.801, 0.6315], ["Hf", 0.2881, 0.22, 0.9437], ["N", 0.6403, 0.2368, 0.8788], ["Hf", 0.2351, 0.4828, 0.7858], ["O", 0.3199, 0.0207, 0.5712], ["O", 0.8713, 0.6625, 0.9407], ["O", 0.4131, 0.4807, 0.7814], ["O", 0.8444, 0.1417, 0.8414], ["O", 0.5605, 0.3095, 0.9495], ["Hf", 0.6124, 0.1395, 0.9367], ["N", 0.644, 0.4264, 0.8334], ["O", 0.5793, 0.9724, 0.9369], ["Ga", 0.9685, 0.302, 0.6693], ["O", 0.0165, 0.315, 0.7263], ["O", 0.4594, 0.4684, 0.5916], ["Ga", 0.3694, 0.2349, 0.7793], ["O", 0.829, 0.2939, 0.5171], ["O", 0.4319, 0.9379, 0.6585], ["N", 0.4013, 0.9037, 0.4918], ["O", 0.2347, 0.3198, 0.7747], ["N", 0.0545, 0.4173, 0.6387], ["O", 0.1264, 0.6995, 0.6942], ["O", 0.6296, 0.8021, 0.7019], ["N", 0.8621, 0.6974, 0.5341], ["Ga", 0.9941, 0.1238, 0.8512], ["N", 0.2627, 0.5876, 0.9423], ["O", 0.6372, 0.1446, 0.9956], ["O", 0.0803, 0.1877, 0.6628], ["N", 0.0012, 0.0146, 0.8948], ["O", 0.6883, 0.5139, 0.5672], ["O", 0.8309, 0.9996, 0.7698], ["O", 0.3362, 0.3353, 0.9839], ["Ga", 0.2214, 0.6475, 0.6095], ["N", 0.4528, 0.0314, 0.8639], ["O", 0.1083, 0.6118, 0.4862], ["O", 0.3024, 0.1307, 0.7179], ["O", 0.3912, 0.6868, 0.5489], ["O", 0.8798, 0.3524, 0.8719], ["O", 0.6184, 0.1197, 0.4937], ["O", 0.0196, 0.8414, 0.5668], ["N", 0.7386, 0.8, 0.6198], ["Hf", 0.8754, 0.9342, 0.543], ["O", 0.6201, 0.059, 0.5945], ["N", 0.2251, 0.128, 0.8864], ["O", 0.0053, 0.4969, 0.902], ["N", 0.2015, 0.665, 0.7825], ["Ga", 0.637, 0.8568, 0.5781], ["O", 0.9443, 0.6119, 0.7342], ["O", 0.9077, 0.3504, 0.9729], ["O", 0.6314, 0.707, 0.5634], ["N", 0.1462, 0.141, 0.9698], ["O", 0.7175, 0.9068, 0.5349], ["O", 0.2386, 0.3524, 0.5927], ["O", 0.2741, 0.2353, 0.5297], ["O", 0.4216, 0.7922, 0.9345], ["N", 0.2621, 0.3352, 0.6898], ["Hf", 0.7003, 0.7751, 0.8336], ["Ga", 0.0305, 0.8827, 0.8538], ["N", 0.8717, 0.0219, 0.5967], ["N", 0.7412, 0.4685, 0.9346], ["O", 0.7739, 0.998, 0.6747], ["N", 0.2088, 0.7795, 0.518], ["O", 0.4276, 0.9767, 0.7575], ["Ga", 0.1368, 0.0391, 0.9228], ["O", 0.909, 0.07, 0.5131], ["O", 0.6922, 0.2505, 0.6902], ["Ga", 0.8446, 0.9121, 0.6349], ["O", 0.5982, 0.081, 0.8064], ["Ga", 0.7075, 0.5171, 0.7933], ["O", 0.0606, 0.2614, 0.8415], ["Ga", 0.8867, 0.4166, 0.9234], ["Hf", 0.9815, 0.2201, 0.5186], ["Hf", 0.2352, 0.7569, 0.924], ["O", 0.5933, 0.6017, 0.4936], ["Ga", 0.7282, 0.6246, 0.9283], ["O", 0.8591, 0.8912, 0.9651], ["Ga", 0.7558, 0.3799, 0.5582], ["N", 0.656, 0.4715, 0.7417], ["N", 0.481, 0.2628, 0.7418], ["Hf", 0.0095, 0.4331, 0.8422], ["N", 0.2459, 0.928, 0.9412], ["O", 0.1525, 0.8827, 0.7445], ["Ga", 0.5034, 0.4248, 0.7377], ["N", 0.2477, 0.7988, 0.6116], ["N", 0.4263, 0.129, 0.9473], ["N", 0.3835, 0.4776, 0.5133], ["O", 0.2758, 0.3406, 0.9022], ["O", 0.8921, 0.4584, 0.5832], ["O", 0.6233, 0.3333, 0.5246]]}, "definitions": "The barrier for holes is the channel's valence edge less the insulator's, and that for electrons is the insulator's conduction edge less the channel's. By our own rule, the glass's valence edge passes over one filled level for every 20 anions, which in oxides usually puts it 0.2 to 0.7 eV under the highest, and with nitrogen can put it further. Its conduction edge passes over up to as many empty levels that are spread over fewer than ten atoms.", "run_times": ["r²SCAN and HSE06 on the channel's crystal in our DFT code (8 atoms): 52 s on 16 vCPUs (AMD EPYC).", "melt, quench and vibrations of the glass with PET-MAD, 6 runs (110 atoms): 937 to 1,235 s each on 4 vCPUs (Intel Xeon).", "r²SCAN relaxation of the glass in our DFT code, 6 runs (110 atoms): 159 to 661 s each on 16 vCPUs (AMD EPYC, Intel Xeon).", "levels of the glass in our DFT code, once with HSE06 and twice with dielectric-dependent PBE0, 6 runs (110 atoms): 504 to 989 s each on 16 vCPUs (AMD EPYC, Intel Xeon).", "melt and quench of the insulator on the channel with PET-MAD, 10 runs (265 atoms): 1,214 to 2,891 s each on 16 vCPUs (AMD EPYC).", "r²SCAN relaxation of the stack in our DFT code, 10 runs (265 atoms): 368 to 1,745 s each on 16 vCPUs (AMD EPYC, Intel Xeon)."]}